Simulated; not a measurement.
{"formula": "LaY2Ni6", "space_group": "P6/mmm", "property": "magnetocrystalline anisotropy and orbital moments", "method": {"name": "r²SCAN with spin–orbit coupling, in the projected form, by second variation, summed by tetrahedra, without the spins' canting", "program": "dft", "known_error": "On 20 ferromagnetic metals in our tests, given their measured structures and orders, it had the measured easy direction for 16 and the anisotropy constant within a factor of two for 10, but another order can reverse its sign. r²SCAN has no unique form for spins that can tilt. On 60 random magnets with small cells, in the DFT code but with smearing, older PAW data and coarser k-meshes, the spin–orbit part in its multicollinear form, which we trust less, differed from the projected form's by a median of 21%, and had the other sign for 6."}, "notes": ["The anisotropy is for 0 K, and includes the dipolar energy. We haven't tested the orbital moments against measurements."], "caution": "The crystal's structure or ground state is in some doubt; see the notes after the results.", "values": {"anisotropy_constant_MJ_per_m3": 0.71, "anisotropy_energy_meV_per_magnetic_atom": 0.12, "easy_axis": "c", "direction_is_clear_of_the_k_point_error": true, "orbital_moments_μB": {"spins along c": {"Ni": 0.04}, "spins along a": {"Ni": 0.019}}}, "structure": {"cell": {"a": 6.889, "c": 3.884}, "sites": [["La", "1a", 0, 0, 0], ["Y", "2c", "1/3", "2/3", 0], ["Ni", "6k", 0.3359, 0, 0.5]], "relaxed_in": "r²SCAN", "starting_structure": "a calculated one from the Alexandria database"}, "ground_state": {"method": "r²SCAN", "program": "dft", "energy_above_hull_meV_per_atom": 35, "magnetic_order": "antiferromagnetic"}, "notes_on_the_results": {"notes": ["In the calculated order, spins are parallel out to 2.31 Å, and opposed in all of the Ni–Ni pairs at 3.88 Å and in none at 3.96 Å. The real crystal's pattern can be another.", "Spin–orbit coupling is added to the collinear state by second variation. In r²SCAN the spin moments within atomic spheres are Ni ±0.41 μB.", "The easy axis is c. Spins at right angles to it, along a, cost 0.117 meV per magnetic atom more, so K = 0.71 MJ/m³, to within about 0.01 from the k-points and how they are summed.", "In meV per magnetic atom, the energy along a less that along c is made of +0.116 from spin–orbit coupling in second variation with smearing, +0.004 from removing the smearing and −0.003 from the dipolar fields between the atoms (without a sample's shape). Half the change in each element's spin–orbit energy is La +0.001, Y −0.001, Ni +0.115. That splits what two elements cause together equally between them, and would add up to the first part if second order were exact.", "Orbital moments are means over a site's atoms, projected on orthogonalised (Löwdin) atomic orbitals, in second variation, and positive where parallel to the atom's spin.", "The dipolar part is summed over the spin density of the run without spin–orbit coupling. It leaves out each atom's field on itself, taking an atom to be all the points that lie nearest to it.", "In its projected form, r²SCAN sees the spin density only along the direction that is being tested, so a tilt of the spins away from that direction has no exchange field. Symmetry lets the spins cant when they lie along some of these directions. The projected form leaves out the energy of that canting, which can exceed the whole anisotropy, and reverse its sign.", "The finest k-mesh has 1,440 points. The directions' energies are summed on it by tetrahedra, which have no smearing but converge more slowly with the k-mesh. The density, the spin and orbital moments and the elements' shares have a Gaussian smearing of 0.1 eV. The PAW data and the cutoff, of 528 eV, are the defaults of the DFT code.", "The remaining notes are on the crystal's structure and ground state.", "DFT often gives a metal weak moments that the real one lacks, so this one's may not be real."]}, "run_times": {"this_property": ["r²SCAN single point (18 atoms, 180 k-points, spin-polarised): 81 s on 8 vCPUs (Intel Xeon).", "NumPy and SciPy, dipolar sum over the spin density: 21 s on 8 vCPUs (Intel Xeon).", "r²SCAN single point with force-theorem magnetic anisotropy, continued from the converged state (18 atoms, 180 k-points, 1,440-point k-mesh for the non-self-consistent bands, spin-polarised): 9.8 min on 8 vCPUs (Intel Xeon).", "Together these used 92 vCPU-minutes."]}}